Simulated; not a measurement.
{"formula": "YPd15Sb4", "space_group": "P4/mmm", "property": "electric field gradients and quadrupole couplings", "method": {"name": "r²SCAN", "program": "dft", "known_error": "In our tests on 74 crystals, 83 quadrupole couplings of various elements lay typically 10% from the measured ones, and within 25% four times in five, though small ones can be far off."}, "notes": ["Spin–orbit coupling is left out, which can move the gradients at and beside Sb. In our tests it moved some heavy elements' by next to nothing, and Bi's in Bi₂Se₃ by over half."], "caution": "Some of these results are doubtful; see the notes after them.", "values": {"sites": null}, "structure": {"cell": {"a": 4.053, "c": 20.005}, "sites": [["Y", "1a", 0, 0, 0], ["Pd", "1c", 0.5, 0.5, 0], ["Pd", "2e", 0, 0.5, 0.5], ["Pd", "2h", 0.5, 0.5, 0.2046], ["Pd", "2h", 0.5, 0.5, 0.4009], ["Pd", "4i", 0, 0.5, 0.1044], ["Pd", "4i", 0, 0.5, 0.3017], ["Sb", "2g", 0, 0, 0.2003], ["Sb", "2g", 0, 0, 0.4001]], "relaxed_in": "r²SCAN", "starting_structure": "a calculated one from the Alexandria database"}, "ground_state": {"method": "r²SCAN", "program": "dft", "energy_above_hull_meV_per_atom": 54, "magnetic_order": "none"}, "notes_on_the_results": {"notes": ["The gradients are for atoms at rest. Vzz is the tensor's principal value of largest size, in 10²¹ V/m², and η its asymmetry. C_Q is the size of eQVzz/h, for ¹²¹Sb, which has spin 5/2 and Q = −543 mb (Stone, IAEA, INDC(NDS)-0833, 2021). A site's number counts its element's sites in the structure's order. None is given as a value, since a gradient at Sb didn't settle.", "At Sb1, Vzz = +2.35 along c and η = 0, so ¹²¹Sb has C_Q = 30.9 MHz and its highest NQR line at 9.27 MHz.", "The gradient at Sb2 didn't settle, since its Vzz of about +0.60 changes by 0.23 on a coarser mesh of k-points.", "By Löwdin's projections, Sb1's p orbital along the axis of Vzz holds 1.03 electrons, and the two across it 1.06 each on average. These counts move charge from anions to cations, so they compare only between sites with like neighbours, and to about 0.03 electron. In our tests an imbalance of under 0.2 electron followed the gradient poorly.", "Vzz at other sites: Y +1.80, Pd1 −10.7, Pd2 −8.72, Pd3 −8.58, Pd4 −8.23, Pd5 −9.46, Pd6 −9.06.", "At another element's site that isn't called unsure, a coarser mesh of k-points may change the gradient by up to a quarter, or by 0.04 × 10²¹ V/m² where it is small."]}, "run_times": {"this_property": ["r²SCAN single point with electric field gradients, 2 runs (20 atoms): 13 s (576 k-points) and 23 s (288 k-points) on 16 vCPUs.", "r²SCAN single point (20 atoms, 676 k-points): 57 s on 16 vCPUs (Intel Xeon).", "Together these used 25 vCPU-minutes."]}}